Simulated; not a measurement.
{"formula": "Li16Nb2ON8", "space_group": "R-3", "property": "band gap", "method": {"name": "HSE06, without phonons or spin–orbit coupling, but for the values that name the coupling", "program": "dft"}, "notes": ["HSE06's band edges were sought on its k-mesh, at points where the ground state's bands lie at or near their edges, and where its own levels pointed to a narrower gap. So a place that symmetry doesn't fix is usually taken from those bands, and is only rough.", "Coordinates of k are in the reciprocal axes of the conventional cell."], "values": {"band_gap_eV": 4.53, "gap_type": "indirect", "valence_top_at": "near k = (0.45, −0.21, 1.32)", "conduction_bottom_at": "zone-boundary point k = (0, 0.5, 1)", "least_direct_gap_eV": 4.61, "least_direct_gap_at": "near k = (0.03, 0.46, 1.24)", "band_gap_with_spin_orbit_eV": 4.53}, "structure": {"cell": {"a": 5.941, "c": 25.288}, "sites": [["Li", "6c", 0, 0, 0.0776], ["Li", "6c", 0, 0, 0.4173], ["Li", "18f", 0.0071, 0.3665, 0.3096], ["Li", "18f", 0.0231, 0.3879, 0.8084], ["Nb", "6c", 0, 0, 0.2495], ["O", "3a", 0, 0, 0], ["N", "6c", 0, 0, 0.3267], ["N", "18f", 0.001, 0.3123, 0.2246]], "relaxed_in": "r²SCAN", "starting_structure": "a calculated one from the Materials Project"}, "ground_state": {"method": "r²SCAN", "program": "dft", "energy_above_hull_meV_per_atom": 0, "band_gap_eV": 3.96, "magnetic_order": "none"}, "notes_on_the_results": {"notes": ["Spin–orbit coupling doesn't change the gap in r²SCAN on this structure, and so is taken not to change HSE06's."], "on_the_method": {"known_error": "In our tests on 35 oxides of early transition metals to which it gave over 4 eV, HSE06's gap was always wider than the measured one, mostly an edge of absorption, by 1.0 eV on average."}}, "run_times": {"this_property": ["HSE06 single point with band energies (27 atoms, 25 k-points, bands at 5 k-points): 19 s on 16 vCPUs (AMD EPYC).", "r²SCAN+SOC single point with band energies (27 atoms, 49 k-points, with a search for the band edges over many further k-points): 21 s on 16 vCPUs (AMD EPYC).", "Together these used 11 vCPU-minutes.", "Of these, the runs added for a study of the band edges with spin–orbit coupling (methods run: r²SCAN+SOC) used 5.6 vCPU-minutes.", "A calculation may also rest on runs that weren't added for it."]}}